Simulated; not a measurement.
{"formula": "RuB", "space_group": "P-6m2", "property": "barrier to an atom's migration", "of": {"atom": "B", "mechanism": "interstitial", "path": "the easiest that leads in all three directions"}, "method": {"name": "r²SCAN in a supercell, on paths from nudged elastic bands in the learned potential PET-OMat", "program": "The DFT code, with UPET 0.3.1 and ASE 3.30 for the paths"}, "notes": ["The barrier is the least energy, above the lowest form of one isolated interstitial, at which the hops that were found join into one network in three directions. The energy to make the interstitial, its binding to other defects, and zero-point motion are left out.", "Each energy has its own size correction, for the strain between the defect and its periodic copies, which the potential finds in a cell of 324 atoms.", "Within one search, any second potential only recalculates the energies, with no atom moved, and its figures aren't given here.", "The search follows a limited number of forms and hops, and can miss a lower path.", "Fixed settings of the search for hops, unless a run says otherwise: BFGS relaxes the defect's forms to 0.015 eV/Å or for 150 steps, whichever comes first. A band starts with 5 to 9 images between its ends, and has springs of 1 eV/Å² and the improved tangent. FIRE moves it to 0.3 eV/Å or for 25 steps, and then, with its top image climbing and looser limits for the others, to 0.04 eV/Å or for 80 steps. A band that passes a resting place is split there. A top image that hasn't settled is then moved on its own, by BFGS. A hop is given up if its ends relax to other places, if over 0.12 eV/Å is left on its top image, or if an atom jumps over 2.2 Å between images. In a larger cell BFGS relaxes each form and saddle to 0.01 eV/Å or for 110 steps, with a saddle kept from moving along its band. Any band still running 120 minutes into the search is stopped, and so is any relaxation at 180 minutes.", "Fixed settings of DFT's correction of a hop: it takes up to 10 quasi-Newton steps, which start from the potential's force constants and move no atom over 0.2 Å. They end once the next is predicted to change the energy by under 0.02 eV, or 0.06 after the last that is allowed, and that change is added. A saddle whose first forces reach 0.15 eV/Å (rms) is also tested by a step off it, if any step is left."], "structure": {"cell": {"a": 2.857, "c": 2.845}, "sites": [["Ru", "1a", 0, 0, 0], ["B", "1d", "1/3", "2/3", 0.5]], "relaxed_in": "r²SCAN", "starting_structure": "a calculated one from the Materials Cloud three-dimensional crystals database, as copied in the data set Massive Atomic Diversity"}, "values": {"barrier_in_all_three_directions_eV": 2.94, "hops_calculated_in_DFT": [{"between": "two like interstitial sites", "length_Å": 2.84, "direction": "along c", "saddle_above_the_lowest_form_eV": 2.94}], "neighbours_of_the_moving_atom": {"at_the_limiting_saddle": "3 Ru at 1.88 Å and 6 B at 2.15 Å", "nearest_other_atom_there": "Ru at 3.28 Å", "nearest_Ru_there_had_they_not_moved": "1.65 Å"}, "size_correction_in_the_barrier_eV": -0.26, "by_the_learned_potential_alone": {"barrier_in_all_three_directions_eV": 2.83, "energies_along_the_limiting_hop_without_size_correction_eV": [0.0, 0.96, 2.52, 3.09, 2.7, 1.14, 0.0], "limiting_hop_bows_by_Å": 0.0}}, "ground_state": {"method": "r²SCAN", "program": "dft", "energy_above_hull_meV_per_atom": 0, "magnetic_order": "none"}, "notes_on_the_results": {"notes": ["The supercell has 54 atoms and repeats every 8.5 Å, with the crystal's lattice held. The interstitial is neutral, since the crystal is a metal. PET-MAD was tried first, but didn't reach the saddle of a hop that might decide the barrier.", "The potential's own values, the hops' lengths and the size corrections come from structures that the learned potential PET-OMat relaxed and DFT didn't. The potential was trained on PBE.", "As the potential relaxes it, without DFT, the interstitial is at (0.67, 0.33, 0.50), with 3 B at 1.77 Å and 6 Ru at 2.20 Å.", "For the interstitial, DFT's energy is that of a structure which the potential relaxed and DFT didn't, since DFT's forces on it were already small. The path also needs 1 other kind of hop, with a lower saddle, which this calculation left to the potential.", "On the potential's interstitial and saddle, r²SCAN found forces of 0.11 eV/Å (rms). Relaxing the saddle in r²SCAN moved atoms by up to 0.02 Å. That took 1 step for the saddle.", "The easiest path, which crosses the crystal in the ab plane, takes 0.90 eV, by a calculation that rests partly on structures which only the potential PET-MAD relaxed."]}, "run_times": {"this_property": ["The learned potential PET-MAD, relaxations and nudged elastic bands for an interstitial's hops (55 atoms, at least 4 paths, minima and saddles relaxed again with 325 atoms): 13 min on 16 vCPUs (Intel Xeon).", "The learned potential PET-OMat, relaxations and nudged elastic bands for an interstitial's hops (55 atoms, at least 5 paths, minima and saddles relaxed again with 325 atoms): 9.6 min on 16 vCPUs (AMD EPYC).", "The learned potential PET-OMat, finite-difference Hessian to precondition DFT's steps, 2 runs (55 atoms): 23 to 27 s each on 4 vCPUs (AMD EPYC).", "r²SCAN single point, 3 runs (55 atoms, 5×5×5 k-mesh): 22 to 31 s each on 16 vCPUs (AMD EPYC), summing to 84 s.", "Together these used 6.4 vCPU-hours."]}}